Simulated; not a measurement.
{"series": "AlHF2*, on the clean faces of conductors", "what_changes": "the face", "about": "These values are gathered from the members' own records, and the series may have further members that aren't given here. A pair of members is compared in the methods that have both. The methods disagree on it if two put it in opposite orders, each by more than any stated margin, and it's otherwise too close to tell if one is within that margin. Signs are counted likewise. A percentage is null where the mean size is within the margin. Agreement between methods doesn't show that they're right.", "quantities": [{"quantity": "the energy of AlHF2(g) → AlHF2*, in eV", "methods_and_checks": ["Plane-wave PAW DFT. rev-vdW-DF2 made the structures and vibrations, from starts that learned potentials proposed, and r²SCAN+rVV10, optB88-vdW and RPBE are single points on those structures. optB88-vdW is close kin to rev-vdW-DF2, so their agreement shows little, and RPBE has no dispersion, so it binds large fragments too weakly. A star marks what is adsorbed. Each fragment is alone in its cell on a clean face, where a film that grows is crowded and rough. Energies are electronic, with no zero-point energy unless they say so. Against 9 binding energies of H, O and small molecules on Ru, Rh and Ir, derived from measurements, the mean absolute error was 0.33 eV (29% of the mean size) in rev-vdW-DF2, 0.49 (43%) in r²SCAN+rVV10, 0.33 (29%) in optB88-vdW and 0.29 (25%) in RPBE. In rev-vdW-DF2, all of them were too strong. RPBE's error is mostly that of NH₃ and two alkanes, which it binds too weakly or not at all. In rev-vdW-DF2, 7 differences between them of over 0.2 eV (0.61 on average) were 25% off, and 100% had the right sign. So rev-vdW-DF2 missed our pass mark (0.2 eV and 25%, with differences under 50% off and 85% right in sign). Trends between faces are barely tested. No measured case had a halogen, a precursor or a large ligand, or was on Mo or a compound. In all 26 whole reactions that were checked against tabulated enthalpies (of metal halides, carbonyls and RuO₄), all four methods put the way from the gaseous precursor to the film too far uphill, by a mean 1.6 to 1.9 eV a molecule (47% to 57% of the mean size). Their spread doesn't show this error, and how it's shared among the steps is unknown."], "members": [{"member": "Al₃Ta(110)", "rev-vdW-DF2": -2.09, "r²SCAN+rVV10": -2.39, "optB88-vdW": -2.1, "RPBE": -1.55}, {"member": "Al₃Ti(110)", "rev-vdW-DF2": -1.86, "r²SCAN+rVV10": -2.13, "optB88-vdW": -1.86, "RPBE": -1.33}, {"member": "CoAl(110)", "rev-vdW-DF2": -2.66, "r²SCAN+rVV10": -3.05, "optB88-vdW": -2.59, "RPBE": -2.07}, {"member": "Ir(111)", "note": "It is 1.48 eV higher in rev-vdW-DF2 in the lowest pose found with no bond past the usual limit.", "rev-vdW-DF2": -2.58, "r²SCAN+rVV10": -3.12, "optB88-vdW": -2.52, "RPBE": -1.95}, {"member": "IrAl(110)", "note": "It is 0.96 eV higher in rev-vdW-DF2 in the lowest pose found with no bond past the usual limit.", "rev-vdW-DF2": -3.04, "r²SCAN+rVV10": -3.53, "optB88-vdW": -2.98, "RPBE": -2.48}, {"member": "Mo(110)", "note": "It is 0.16 eV higher in rev-vdW-DF2 in the lowest pose found with no bond past the usual limit.", "rev-vdW-DF2": -2.43, "r²SCAN+rVV10": -2.8, "optB88-vdW": -2.39, "RPBE": -1.88}, {"member": "NiAl(100)", "rev-vdW-DF2": -2.51, "r²SCAN+rVV10": -2.89, "optB88-vdW": -2.57, "RPBE": -1.89}, {"member": "NiAl(110)", "rev-vdW-DF2": -1.9, "r²SCAN+rVV10": -2.33, "optB88-vdW": -1.85, "RPBE": -1.32}, {"member": "Ni₂Al₃(10-11)", "rev-vdW-DF2": -2.34, "r²SCAN+rVV10": -2.6, "optB88-vdW": -2.43, "RPBE": -1.82}, {"member": "Pt(111)", "rev-vdW-DF2": -0.9, "r²SCAN+rVV10": -1.26, "optB88-vdW": -0.97, "RPBE": -0.25}, {"member": "Rh(111)", "rev-vdW-DF2": -2.34, "r²SCAN+rVV10": -2.82, "optB88-vdW": -2.3, "RPBE": -1.72}, {"member": "RhAl(110)", "rev-vdW-DF2": -2.62, "r²SCAN+rVV10": -3.03, "optB88-vdW": -2.56, "RPBE": -2.04}, {"member": "Ru(0001)", "rev-vdW-DF2": -2.41, "r²SCAN+rVV10": -2.88, "optB88-vdW": -2.35, "RPBE": -1.78}, {"member": "RuAl(100)", "rev-vdW-DF2": -2.43, "r²SCAN+rVV10": -2.74, "optB88-vdW": -2.48, "RPBE": -1.87}, {"member": "RuAl(110)", "rev-vdW-DF2": -2.7, "r²SCAN+rVV10": -3.07, "optB88-vdW": -2.64, "RPBE": -2.09}, {"member": "W(110)", "rev-vdW-DF2": -2.49, "r²SCAN+rVV10": -2.92, "optB88-vdW": -2.44, "RPBE": -1.95}], "agreement": {"margin": 0.05, "all methods but RPBE": {"on_each_member's_sign": {"agree": 16, "disagree": 0}, "on_each_pair's_order": {"agree": 93, "disagree": 6, "too_close_to_tell": 21}}, "all methods": {"on_each_member's_sign": {"agree": 16, "disagree": 0}, "on_each_pair's_order": {"agree": 90, "disagree": 9, "too_close_to_tell": 21}}, "r²SCAN+rVV10 against rev-vdW-DF2": {"on_each_member's_sign": {"agree": 16, "disagree": 0}, "on_each_pair's_order": {"agree": 104, "disagree": 2, "too_close_to_tell": 14}, "mean_difference": -0.391, "mean_absolute_difference_as_percent_of_the_mean_size": 16.8, "mean_absolute_difference_in_changes_between_members_as_percent_of_their_mean_size": 19.3}, "optB88-vdW against rev-vdW-DF2": {"on_each_member's_sign": {"agree": 16, "disagree": 0}, "on_each_pair's_order": {"agree": 100, "disagree": 1, "too_close_to_tell": 19}, "mean_difference": 0.0169, "mean_absolute_difference_as_percent_of_the_mean_size": 2.2, "mean_absolute_difference_in_changes_between_members_as_percent_of_their_mean_size": 12.3}, "RPBE against rev-vdW-DF2": {"on_each_member's_sign": {"agree": 16, "disagree": 0}, "on_each_pair's_order": {"agree": 105, "disagree": 0, "too_close_to_tell": 15}, "mean_difference": 0.582, "mean_absolute_difference_as_percent_of_the_mean_size": 25.0, "mean_absolute_difference_in_changes_between_members_as_percent_of_their_mean_size": 9.8}}}]}